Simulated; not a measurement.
{"formula": "LiAgSrCl4", "space_group": "Imma", "property": "spin–orbit splittings at the band edges", "method": {"name": "r²SCAN with spin–orbit coupling", "program": "dft", "known_error": "In our tests on 11 semiconductors with no atom heavier than tellurium, r²SCAN's split-off energies were typically 5% under the measured ones (in Carrier and Wei, arXiv:cond-mat/0403409), while its gaps are usually too narrow, and its spin splittings have had only one test against measurement (Sakano et al., arXiv:1205.3005)."}, "notes": ["The bands, and so the gap, were made self-consistent with spin–orbit coupling, with no atom moved.", "The crystal has an inversion, which with time reversal keeps every level twofold, so no band's spins are split.", "Coordinates of k are in the reciprocal axes of the conventional cell.", "The remaining notes are on the crystal's structure and ground state.", "r²SCAN+rVV10 puts Cu's and Ag's filled d levels too high, so such a compound's gap is typically 1 to 2 eV too narrow, and can close."], "values": {"r²SCAN_gap_without_the_coupling_eV": 3.7, "r²SCAN_gap_with_the_coupling_eV": 3.67, "valence_top_at": "near k = (0.02, 0.23, 0)", "conduction_bottom_at": "Γ", "valence_spin_splitting_meV": 0, "valence_spin_splitting_coefficient_α_eV_Å": 0, "conduction_spin_splitting_meV": 0, "conduction_spin_splitting_coefficient_α_eV_Å": 0}, "structure": {"cell": {"a": 7.547, "b": 8.432, "c": 10.954}, "sites": [["Li", "4c", 0.25, 0.25, 0.25], ["Ag", "4e", 0, 0.25, 0.6693], ["Sr", "4a", 0, 0, 0], ["Cl", "8h", 0, 0.0355, 0.2585], ["Cl", "8i", 0.2534, 0.25, 0.0089]], "relaxed_in": "r²SCAN+rVV10", "starting_structure": "a calculated one from the Alexandria database"}, "ground_state": {"method": "r²SCAN+rVV10", "program": "dft", "energy_above_hull_meV_per_atom": 86, "magnetic_order": "none"}, "notes_on_the_results": {"notes": ["Without the coupling, neither edge is a threefold level that lies clear of the other bands, so no split-off energy is given."]}, "run_times": {"this_property": ["r²SCAN single point, 2 runs (14 atoms): 12 s (3×3×3 k-mesh) and 21 s (5×5×5 k-mesh) on 4 vCPUs (Intel Xeon).", "r²SCAN single point with band energies (14 atoms, 3×3×3 k-mesh, bands at 45 k-points): 8 s on 16 vCPUs (Intel Xeon).", "r²SCAN single point with band energies (14 atoms, 3×3×3 k-mesh, bands at 12 k-points): 14 s on 4 vCPUs (Intel Xeon).", "r²SCAN+SOC single point with band energies (14 atoms, 3×3×3 k-mesh, with a search for the band edges over many further k-points): 15 s on 16 vCPUs (Intel Xeon).", "Together these used 9.3 vCPU-minutes."]}}